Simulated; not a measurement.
{"formula": "Ag3MgCl8", "space_group": "C2/m", "property": "band gap", "method": {"name": "HSE06, without phonons or spin–orbit coupling", "program": "dft", "known_error": "We have no test on such magnets, and in our tests on 44 magnetic insulators of 3d metals HSE06 missed the measured gap by 0.7 eV on average."}, "notes": ["Whether the gap is direct is judged in the zone of the magnetic cell, which is twice as large as the crystal's primitive cell and folds its bands.", "The remaining notes are on the crystal's structure and ground state.", "Without a U, r²SCAN+rVV10 can turn an insulating oxide or halide with moments into a metal.", "r²SCAN+rVV10 can give a metal moments that are too large, or that the real one lacks, and can choose the wrong order."], "values": {"band_gap_eV": 0.71, "gap_type": "indirect", "least_direct_gap_eV": 1.05, "sizes_of_the_largest_moments_within_atomic_spheres_μB": {"Ag": 0.42, "Cl": 0.25}}, "structure": {"cell": {"a": 12.877, "b": 7.132, "c": 6.897, "beta": 117.91}, "sites": [["Ag", "2a", 0, 0, 0], ["Ag", "4f", 0.25, 0.25, 0.5], ["Mg", "2b", 0, 0.5, 0], ["Cl", "4i", 0.2636, 0, 0.2693], ["Cl", "4i", 0.2708, 0, 0.774], ["Cl", "8j", 0.0096, 0.2481, 0.764]], "relaxed_in": "r²SCAN+rVV10", "starting_structure": "a calculated one from the Alexandria database"}, "ground_state": {"method": "r²SCAN+rVV10", "program": "dft", "energy_above_hull_meV_per_atom": 21, "band_gap_eV": 0.0, "magnetic_order": "antiferromagnetic"}, "notes_on_the_results": {"notes": ["The structure was relaxed as a metal's, since r²SCAN+rVV10 leaves it no gap."]}, "run_times": {"this_property": ["HSE06 single point with band energies, 3 runs (24 atoms, 30 k-points, bands at 5 k-points, spin-polarised): 60 to 69 s each on 32 vCPUs (AMD EPYC), summing to 3.2 min.", "PBEsol+U single point, 2 runs (24 atoms, 9 k-points, spin-polarised): 11 to 12 s each on 4 vCPUs (AMD EPYC).", "PBEsol+U search for the lowest filling of the orbitals (24 atoms, 9 k-points, spin-polarised, light settings): 17 s on 4 vCPUs (AMD EPYC).", "Together these used 1.7 vCPU-hours."]}}